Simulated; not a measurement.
{"formula": "Ca4Al6O12Te", "space_group": "I-43m", "property": "Raman spectrum", "method": {"name": "harmonic modes at Γ, from force constants, Born charges and Raman tensors by perturbation theory in r²SCAN, with Placzek's formula for a powder's areas at 532 nm and 300 K, off resonance", "program": "The DFT code, with our own scripts for the modes, their symmetries and their areas", "known_error": "In our tests on 40 insulators, half of 110 measured Raman lines were met within 1.4%, and nine in ten within 7%; the line of largest area was the one that is measured strongest in 8 of 10 crystals (whose spectra we took from memory), and no efficiency was set against a measured one."}, "notes": ["Strongest means of largest area. Widths aren't calculated, and a narrow line may stand taller.", "Only a few kinds of bond are examined in naming a mode's motion, so it may also stretch others.", "Polar modes are given at their transverse frequencies, with only the Raman area that is scattered within about 15 cm⁻¹ of those. Their longitudinal and oblique waves scatter at other frequencies, and are left out of the lines, the total and the shares.", "The values leave out spin–orbit coupling.", "The remaining notes are on the crystal's structure and ground state.", "The gap in r²SCAN is typically 20 to 30% too narrow, by our tests.", "With spin–orbit coupling a gap in r²SCAN is usually too narrow, so it needn't be nearer the real one than the gap without."], "values": {"lines_allowed_by_symmetry": 18, "strongest_line_cm-1": 143, "strongest_line_percent_of_area": 38, "strongest_line_efficiency_1e-9_per_cm_per_sr": 62, "total_efficiency_1e-9_per_cm_per_sr": 170, "lines": [{"frequency_cm-1": 73, "symmetry": "T2", "area_percent_of_strongest": 2, "kinetic_energy_and_motion": "Te 46%, Ca 25%, O 25%"}, {"frequency_cm-1": 101, "symmetry": "T2", "area_percent_of_strongest": 13, "kinetic_energy_and_motion": "O 54%, Te 27%"}, {"frequency_cm-1": 143, "symmetry": "A1", "area_percent_of_strongest": 100, "kinetic_energy_and_motion": "Ca 68%, O 32%"}, {"frequency_cm-1": 180, "symmetry": "T2", "area_percent_of_strongest": 16, "kinetic_energy_and_motion": "Ca 84%"}, {"frequency_cm-1": 189, "symmetry": "E", "area_percent_of_strongest": 22, "kinetic_energy_and_motion": "Ca 95%"}, {"frequency_cm-1": 234, "symmetry": "T2", "area_percent_of_strongest": 10, "kinetic_energy_and_motion": "O 57%, Ca 34%"}, {"frequency_cm-1": 246, "symmetry": "A1", "area_percent_of_strongest": 24, "kinetic_energy_and_motion": "O 71%, Ca 29%"}, {"frequency_cm-1": 278, "symmetry": "E", "area_percent_of_strongest": "<1", "kinetic_energy_and_motion": "O 85%"}, {"frequency_cm-1": 306, "symmetry": "T2", "area_percent_of_strongest": 11, "kinetic_energy_and_motion": "O 73%"}, {"frequency_cm-1": 406, "symmetry": "T2", "area_percent_of_strongest": 2, "kinetic_energy_and_motion": "O 55%, Al 42%"}, {"frequency_cm-1": 431, "symmetry": "T2", "area_percent_of_strongest": 1, "kinetic_energy_and_motion": "O 64%, Al 26%"}, {"frequency_cm-1": 471, "symmetry": "E", "area_percent_of_strongest": 13, "kinetic_energy_and_motion": "O 66%, Al 30%"}, {"frequency_cm-1": 484, "symmetry": "A1", "area_percent_of_strongest": 21, "kinetic_energy_and_motion": "O 97%"}, {"frequency_cm-1": 538, "symmetry": "E", "area_percent_of_strongest": 6, "kinetic_energy_and_motion": "O 56%, Al 43%"}, {"frequency_cm-1": 646, "symmetry": "T2", "area_percent_of_strongest": 4, "kinetic_energy_and_motion": "Al 69%, O 31%; stretches Al–O"}, {"frequency_cm-1": 693, "symmetry": "T2", "area_percent_of_strongest": 19, "kinetic_energy_and_motion": "Al 67%, O 33%; stretches Al–O"}, {"frequency_cm-1": 844, "symmetry": "T2", "area_percent_of_strongest": "<1", "kinetic_energy_and_motion": "O 74%, Al 26%; stretches Al–O"}, {"frequency_cm-1": 890, "symmetry": "E", "area_percent_of_strongest": "<1", "kinetic_energy_and_motion": "O 88%; stretches Al–O"}], "optical_modes_by_where_symmetry_allows_them": {"Raman": "3A1 + 5E", "Raman and infrared": "10T2", "neither Raman nor infrared": "2A2 + 7T1"}, "mean_electronic_permittivity": 2.88}, "structure": {"cell": {"a": 9.161}, "sites": [["Ca", "8c", 0.1968, 0.1968, 0.1968], ["Al", "12d", 0.25, 0.5, 0], ["O", "24g", 0.1504, 0.1504, 0.4371], ["Te", "2a", 0, 0, 0]], "relaxed_in": "r²SCAN", "starting_structure": "a calculated one from the Materials Project"}, "ground_state": {"method": "r²SCAN", "program": "dft", "energy_above_hull_meV_per_atom": 0, "magnetic_order": "none"}, "notes_on_the_results": {"notes": ["In the vibration at 143 cm⁻¹, with the largest move of an atom taken as 0.1 Å, the first-order changes of length include +0.10 Å for Ca–Te (3.12 Å long).", "A separate calculation of its harmonic spectrum, by frozen waves, found no imaginary mode at its own wavevectors."]}, "run_times": {"this_property": ["r²SCAN DFPT Γ-point phonons, permittivity and Born charges with their ground state (23 atoms, 3×3×3 k-mesh, further k-points of its own for the field's response): 44 s on 16 vCPUs (AMD EPYC).", "r²SCAN DFPT Raman tensors and χ⁽²⁾ with their ground state (23 atoms, 2×2×2 k-mesh, 3×3×3 k-mesh for the density and further k-points of its own for the field's response): 76 s on 16 vCPUs (AMD EPYC).", "Together these used 32 vCPU-minutes."]}}